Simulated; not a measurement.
{"formula": "CaMgGe2O6", "space_group": "C2/c", "property": "point defect", "of": {"defect": "Ca on Mg's site"}, "method": {"name": "HSE06 supercell at one k-point, with the atoms held where r²SCAN left them after a search in PBEsol, and corrected for its size", "program": "VASP 6.6.1, with our DFT code for the band gap and the permittivities, and pydefect 0.10.1 for the correction", "known_error": "This sort of defect wasn't checked systematically, but donors' levels deeper than 0.1 eV were 0.3 eV from measured ones on average, and anion vacancies' 0.5 eV."}, "notes": ["Charges from +4 to −2 were calculated, in a supercell of 80 atoms whose images lie 10.1 Å apart. There, at one mean-value k-point, away from Γ, VASP relaxed 21 defect structures with PBEsol, and then, with r²SCAN, the best at each charge that the defect held. A relaxation stops, often at its first step in the second functional, once it is predicted to gain under 4 meV more in the first or 8 meV in the second, and that gain is counted. One that runs out of steps may have up to 50 meV left. The size correction (after Kumagai and Oba) uses a static permittivity of 8.4 to 9.5 by axis.", "An electron that might trap itself beside it wasn't sought.", "The remaining notes are on the crystal's structure and ground state.", "The gap in r²SCAN is typically 20 to 30% too narrow, by our tests."], "caution": "Some of these results are doubtful; see the notes after them.", "values": {"stable_charges": null, "transition_levels": null}, "structure": {"cell": {"a": 10.124, "b": 8.95, "c": 5.432, "beta": 105.28}, "sites": [["Ca", "4e", 0, 0.1949, 0.25], ["Mg", "4e", 0, 0.5886, 0.25], ["Ge", "8f", 0.2156, 0.0991, 0.7727], ["O", "8f", 0.1081, 0.4089, 0.1333], ["O", "8f", 0.1355, 0.2633, 0.6591], ["O", "8f", 0.1411, 0.0286, 0.0144]], "relaxed_in": "r²SCAN", "starting_structure": "a calculated one from the Materials Cloud three-dimensional crystals database, as copied in the data set Massive Atomic Diversity"}, "ground_state": {"method": "r²SCAN", "program": "our DFT code", "energy_above_hull_meV_per_atom": 0, "magnetic_order": "none"}, "notes_on_the_results": {"notes": ["VASP then ran HSE06 on two of the defect's structures and on the perfect cell, with the atoms held. Those are the states that were stable in r²SCAN or might become so, and the hybrid hasn't tested any other charge. The valence-band top is the perfect cell's highest level, moved by r²SCAN's step from its k-point to the true top, and the gap of 5.2 eV is HSE06's by our DFT code.", "Its levels in HSE06 aren't settled, since the study in r²SCAN, with self-interaction taken out, traps a hole on it, and the hybrid binds it less than that study does, and by under 0.6 eV if at all, on a structure from that study.", "Counting from the valence-band top, the study from r²SCAN's energies, in the same gap, has (+1/0) at 0.79 eV. That study's energy at a charge of +1 isn't plain r²SCAN's, whose self-interaction tends to spread a carrier. The trapped hole's energy is taken from its orbital, as calculated in the same structure without that carrier. Not all of that study's levels are settled.", "These further numbers aren't settled. By HSE06's own states, at +1 and 0, (+1/0) lies 0.21 eV above the valence-band top."]}, "run_times": {"this_property": ["Our DFT code, r²SCAN single point (20 atoms, 48 k-points): 13 s on 4 vCPUs (AMD EPYC).", "Our DFT code, HSE06 single point with band energies (20 atoms, 30 k-points, bands at 1 k-point): 58 s on 16 vCPUs (AMD EPYC).", "Our DFT code, r²SCAN single point with band energies (20 atoms, 90 k-points, bands at 4 k-points): 18 s on 4 vCPUs (AMD EPYC).", "Our DFT code, r²SCAN DFPT Γ-point phonons, permittivity and Born charges with their ground state (20 atoms, 48 k-points, further k-points of its own for the field's response): 53 s on 16 vCPUs (Intel Xeon).", "pydefect, finite-size charge corrections, 28 runs: 2 to 3 s each on 4 vCPUs, summing to 64 s.", "Its runs, timed or not, include those on the perfect crystal, and the semilocal search for the defect's structures."]}}